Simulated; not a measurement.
{"formula": "Na3NbO4", "space_group": "P2/c", "property": "band gap", "method": {"name": "HSE06, without phonons or spin–orbit coupling, but for the values that name the coupling", "program": "dft"}, "notes": ["HSE06's band edges were sought on its k-mesh, at points where the ground state's bands lie at or near their edges, and where its own levels pointed to a narrower gap. So a place that symmetry doesn't fix is usually taken from those bands, and is only rough.", "Coordinates of k are in the reciprocal axes of the conventional cell."], "caution": "The crystal's structure or ground state is in some doubt; see the notes after the results.", "values": {"band_gap_eV": 5.56, "gap_type": "indirect", "valence_top_at": "near k = (0.15, 0.03, −0.32)", "conduction_bottom_at": "near k = (0.36, 0.5, −0.36)", "least_direct_gap_eV": 5.62, "least_direct_gap_at": "near k = (0.29, 0.47, −0.37)", "band_gap_with_spin_orbit_eV": 5.56}, "structure": {"cell": {"a": 5.739, "b": 6.539, "c": 5.437, "beta": 109.39}, "sites": [["Na", "2e", 0, 0.1179, 0.25], ["Na", "2e", 0, 0.6218, 0.25], ["Na", "2f", 0.5, 0.8769, 0.25], ["Nb", "2f", 0.5, 0.357, 0.25], ["O", "4g", 0.2763, 0.164, 0.0405], ["O", "4g", 0.3008, 0.3989, 0.4891]], "relaxed_in": "r²SCAN", "starting_structure": "a calculated one from the Open Quantum Materials Database"}, "ground_state": {"method": "r²SCAN", "program": "dft", "energy_above_hull_meV_per_atom": 8, "band_gap_eV": 4.44, "magnetic_order": "none"}, "notes_on_the_results": {"notes": ["Spin–orbit coupling doesn't change the gap in r²SCAN on this structure, and so is taken not to change HSE06's.", "The remaining notes are on the crystal's structure and ground state.", "The crystal lies 8 meV per atom above another structure of this formula, a measured one (COD 1572650) in space group C2/m."], "on_the_method": {"known_error": "In our tests on 35 oxides of early transition metals to which it gave over 4 eV, HSE06's gap was always wider than the measured one, mostly an edge of absorption, by 1.0 eV on average."}}, "run_times": {"this_property": ["HSE06 single point with band energies (16 atoms, 36 k-points, bands at 9 k-points): 18 s on 16 vCPUs (Intel Xeon).", "r²SCAN+SOC single point with band energies (16 atoms, 48 k-points, with a search for the band edges over many further k-points): 23 s on 16 vCPUs (Intel Xeon).", "Together these used 11 vCPU-minutes.", "Of these, the runs added for a study of the band edges with spin–orbit coupling (methods run: r²SCAN+SOC) used 6.1 vCPU-minutes.", "A calculation may also rest on runs that weren't added for it."]}}